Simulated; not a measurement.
{"formula": "Pd15Zn4Sb", "space_group": "P4/mmm", "property": "Bader charges", "method": {"name": "r²SCAN, with Bader's analysis of the density", "program": "our DFT code", "known_error": "In our tests on over 100 crystals, our DFT code's and VASP's mean charges of an element differed by 0.01 e in the median, and by about 0.3 e at most, in perchlorates, where our DFT code's match a calculation with all the electrons."}, "notes": ["Sites are numbered by element in the order of the structure's list, and are given only where an element's atoms differ by 0.05 e or more.", "A Bader charge is not an oxidation state: in a salt it's usually smaller, and in an alloy it also counts how the atoms share the space.", "Our own script averages the atoms' charges, and gives any maximum of the density on a bond between two like atoms of a non-metal or metalloid to those atoms.", "Electrons between the atoms, as in an electride, count as an atom's unless the density has a maximum there.", "The values leave out spin–orbit coupling."], "structure": {"cell": {"a": 3.932, "c": 19.234}, "sites": [["Pd", "1a", 0, 0, 0], ["Pd", "2e", 0, 0.5, 0.5], ["Pd", "2g", 0, 0, 0.2052], ["Pd", "2g", 0, 0, 0.4023], ["Pd", "4i", 0, 0.5, 0.106], ["Pd", "4i", 0, 0.5, 0.3043], ["Zn", "2h", 0.5, 0.5, 0.2064], ["Zn", "2h", 0.5, 0.5, 0.4016], ["Sb", "1c", 0.5, 0.5, 0]], "relaxed_in": "r²SCAN", "starting_structure": "a calculated one from the Alexandria database"}, "values": {"mean_charges_e": {"Pd": -0.2, "Zn": 0.57, "Sb": 0.7}, "charges_of_unlike_sites_e": {"Pd1": -0.25, "Pd2": -0.19, "Pd3": -0.19, "Pd4": -0.18, "Pd5": -0.21, "Pd6": -0.2}, "mean_basin_volumes_Å3": {"Pd": 15.7, "Zn": 11.3, "Sb": 16.6}}, "ground_state": {"method": "r²SCAN", "program": "our DFT code", "energy_above_hull_meV_per_atom": 51, "magnetic_order": "none"}, "run_times": {"this_property": ["Our DFT code, r²SCAN single point with Bader charges (20 atoms, 864 k-points): 54 s on 16 vCPUs (Intel Xeon)."]}}